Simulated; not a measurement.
{"formula": "Na2Ta4O11", "space_group": "R-3c", "property": "point defect", "of": {"defect": "interstitial Na"}, "method": {"name": "DD-RSH-CAM supercell at one k-point, with the atoms held where r²SCAN left them after a search in PBEsol, and corrected for its size", "program": "VASP 6.6.1, with our DFT code for the band gap and the permittivities, and pydefect 0.10.1 for the correction"}, "notes": ["Charges from +1 to −1 were calculated, in a supercell of 102 atoms whose images lie 10.8 Å apart. There, at one mean-value k-point, away from Γ, VASP relaxed seven defect structures with PBEsol, and then, with r²SCAN, the best at each charge that the defect held. A relaxation stops, often at its first step in the second functional, once it is predicted to gain under 4 meV more in the first or 8 meV in the second, and that gain is counted. One that runs out of steps may have up to 50 meV left. The size correction (after Kumagai and Oba) uses a static permittivity of 43 to 75 by axis.", "A charge more negative than 0 would be unusual for this defect, and isn't counted.", "Only its likeliest places were calculated, so a lower one may have been missed. Only the nearest neighbours are listed, so longer bonds may be left out.", "The remaining notes are on the crystal's structure and ground state.", "In a wide-gap oxide of Ti, V, Nb, Ta, Mo or W, the gap in r²SCAN is typically 0 to 15% below the measured edge of absorption, by our tests.", "With spin–orbit coupling a gap in r²SCAN is usually too narrow, so it needn't be nearer the real one than the gap without."], "caution": "Some of these results are doubtful; see the notes after them.", "structure": {"cell": {"a": 6.212, "c": 36.685}, "sites": [["Na", "12c", 0, 0, 0.1655], ["Ta", "6b", 0, 0, 0], ["Ta", "18e", 0.3633, 0, 0.25], ["O", "12c", 0, 0, 0.0939], ["O", "18e", 0.752, 0, 0.25], ["O", "36f", 0.0319, 0.2775, 0.5307]], "relaxed_in": "r²SCAN", "starting_structure": "a measured one from the Crystallography Open Database"}, "values": {"host_band_gap_eV": 6.2, "stable_charges": [1], "further_charges_may_be_stable": true, "transition_levels": []}, "ground_state": {"method": "r²SCAN", "program": "our DFT code", "energy_above_hull_meV_per_atom": 0, "magnetic_order": "none"}, "notes_on_the_results": {"notes": ["VASP then ran DD-RSH-CAM on three of the defect's structures and on the perfect cell, with the atoms held. Those are the states that were stable in r²SCAN or might become so, and the hybrid hasn't tested any other charge. The valence-band top is the perfect cell's highest level, moved by r²SCAN's step from its k-point to the true top, and the gap of 6.2 eV is DD-RSH-CAM's by our DFT code. These values leave out spin–orbit coupling, which narrows the ground state's gap by 0.13 eV. DD-RSH-CAM's share of exact exchange falls from 100% at short range to 21% at long range, which is the inverse of the crystal's electronic permittivity, and is half way between at 0.4 Å. Where a band edge is made of d levels whose shell isn't full, DD-RSH-CAM's gap can be far too wide: by 1 to 3 eV in the monoxides from MnO to NiO (Liu et al., 2020, J. Phys.: Condens. Matter 32, 015502). In our tests it is 0.7 eV too wide in TiO₂, whose shell is empty, and in LiCoO₂, whose cobalt has no moment, it is 6.5 eV where HSE06 gives 4.2.", "The study in r²SCAN has these doubts. At a charge of −1, but for the move of the conduction-band bottom to HSE06's, electrons are bound hardly more deeply than in the perfect crystal, if at all, and may lie on the host. So that charge isn't counted. Whether a charge more negative than +1 is stable isn't known, since that turns on an energy that this method can't give. The hybrid ran only on its structures, so a level beside a charge of −1 isn't settled here either.", "As the Fermi level rises through the gap, the defect's charge seems to go from +1 to −1. (+1/−1) isn't settled, and came out 5.58 eV above the valence-band top and 0.63 eV below the conduction-band bottom. It takes more than one electron at once, but there the charge 0 lies 0.08 eV higher, so near that a negative U isn't shown.", "Counting from the valence-band top, the study from r²SCAN's energies, in HSE06's gap of 5.0 eV, has (+1/−1) at 4.59 eV. That puts (+1/−1) 0.42 eV below HSE06's conduction-band bottom. Not all of that study's levels are settled.", "At a charge of +1, it has 5 O at 2.15 to 2.30 Å and 1 Na at 2.54 Å. At a charge of −1, it has 5 O at 2.11 to 2.30 Å and 1 Na at 2.54 Å, and one Na atom has moved 0.8 Å away from it.", "At a charge of 0, DD-RSH-CAM leaves a force of 0.8 eV/Å, net of any in the perfect cell, on an atom of a localised state that misses being stable by 0.08 eV, so that state might gain up to some tenths of an eV by relaxing.", "At a charge of −1 the defect has more electrons than its kind usually holds. The extra electrons may be trapped on the host's atoms beside it, and no run shows whether they would be lower if trapped far away.", "The remaining notes are on the crystal's structure and ground state.", "The ground state's band edges weren't searched for again with spin–orbit coupling, so its gap with that may be too wide."], "on_the_method": {"known_error": "This sort of defect wasn't checked systematically, but donors' levels deeper than 0.1 eV were 0.4 eV from measured ones on average, and anion vacancies' 0.2 eV."}}, "run_times": {"this_property": ["Our DFT code, r²SCAN DFPT permittivity and Born charges with their ground state (34 atoms, 32 k-points, further k-points of its own for the field's response): 20 s on 16 vCPUs (AMD EPYC).", "Our DFT code, RPA@r²SCAN dielectric matrix at one q-point with its ground state (34 atoms, 4 k-points, 1,705 empty bands, 150 eV screening cutoff): 1.8 min on 16 vCPUs (Intel Xeon).", "Our DFT code, DD-RSH-CAM single point (34 atoms, 16 k-points): 38 s on 16 vCPUs (AMD EPYC).", "Our DFT code, r²SCAN single point (34 atoms, 32 k-points): 26 s on 4 vCPUs (Intel Xeon).", "Our DFT code, HSE06 single point (34 atoms, 16 k-points): 34 s on 16 vCPUs (AMD EPYC).", "Our DFT code, r²SCAN single point with band energies (34 atoms, 50 k-points, bands at 4 k-points): 13 s on 4 vCPUs (AMD EPYC).", "Our DFT code, r²SCAN DFPT Γ-point phonons, permittivity and Born charges with their ground state (34 atoms, 32 k-points, further k-points of its own for the field's response): 93 s on 16 vCPUs (AMD EPYC).", "pydefect, finite-size charge corrections, 16 runs: 2 to 3 s each on 4 vCPUs, summing to 34 s.", "Its runs, timed or not, include those on the perfect crystal, and the semilocal search for the defect's structures."]}}